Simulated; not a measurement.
{"formula": "TaNb2W5", "space_group": "I4/mmm", "property": "electric field gradients and quadrupole couplings", "method": {"name": "r²SCAN", "program": "dft", "known_error": "In our tests on 74 crystals, 83 quadrupole couplings of various elements lay typically 10% from the measured ones, and within 25% four times in five, though small ones can be far off."}, "notes": ["The gradients are for atoms at rest. Vzz is the tensor's principal value of largest size. A coupling is the size of eQVzz/h, for the isotope's tabulated quadrupole moment Q (Stone, IAEA, INDC(NDS)-0833, 2021). A site's number counts its element's sites in the structure's order.", "Spin–orbit coupling is left out, which can move the gradients at and beside Ta and W. In our tests it moved some heavy elements' by next to nothing, and Bi's in Bi₂Se₃ by over half.", "We haven't compared a gradient at W1 and W2 with measurement, so the known error doesn't cover it."], "caution": "Some of these results are doubtful; see the notes after them.", "values": {"sites": {"Ta": {"Vzz_1e21_V_per_m2": -5.32, "asymmetry": 0.0, "isotope": "181Ta", "quadrupole_coupling_size_MHz": 408, "highest_NQR_line_MHz": 87.3}, "Nb": {"Vzz_1e21_V_per_m2": 0.98, "asymmetry": 0.0, "Vzz_axis": "along c", "isotope": "93Nb", "quadrupole_coupling_size_MHz": 7.6, "highest_NQR_line_MHz": 1.27}, "W1": {"Vzz_1e21_V_per_m2": -1.14, "asymmetry": 0.0}, "W2": {"Vzz_1e21_V_per_m2": 2.25, "asymmetry": 1.0}}}, "structure": {"cell": {"a": 4.541, "c": 12.842}, "sites": [["Ta", "2a", 0, 0, 0], ["Nb", "4e", 0, 0, 0.2493], ["W", "2b", 0, 0, 0.5], ["W", "8g", 0, 0.5, 0.1237]], "relaxed_in": "r²SCAN", "starting_structure": "a calculated one from the Alexandria database"}, "ground_state": {"method": "r²SCAN", "program": "dft", "energy_above_hull_meV_per_atom": 18, "magnetic_order": "none"}, "notes_on_the_results": {"notes": ["At Nb, a coarser mesh of k-points changes the gradient by 13%.", "By Löwdin's projections, Nb's d orbitals hold 4.38 electrons, and dxy + dx²−y² − (dxz + dyz)/2 − dz² is +0.03, with z along the axis of Vzz. These counts move charge from anions to cations, so they compare only between sites with like neighbours, and to about 0.03 electron. A positive imbalance makes Vzz more positive, but uneven p orbitals, which aren't counted, often outweigh it.", "At Ta, W1 and W2, a coarser mesh of k-points may change the gradient by up to a quarter, or by 0.04 × 10²¹ V/m² where it is small.", "Where the asymmetry is near 1, Vzz's sign and axis say little."]}, "run_times": {"this_property": ["r²SCAN single point with electric field gradients (8 atoms, 3,087 k-points): 12 s on 16 vCPUs (AMD EPYC).", "r²SCAN single point with electric field gradients (8 atoms, 1,600 k-points): 25 s on 4 vCPUs (AMD EPYC).", "r²SCAN single point (8 atoms, 800 k-points): 21 s on 4 vCPUs (AMD EPYC).", "Together these used 6.3 vCPU-minutes."]}}